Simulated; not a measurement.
{"property": "hyperfine couplings of a paramagnetic defect, as ESR and ENDOR would see them", "host": "Hf₀.₅Zr₀.₅O₂ in hafnia's polar orthorhombic form, with Hf and Zr in alternate (001) planes", "formula": "HfZrO4", "defect": "C on a site of O next to C on a site of O", "symbol": "C_O–C_O", "charge": -1, "spin_S": "1/2", "lies_on": "site 3 of O's 4 kinds (2 Hf and 2 Zr at a mean 2.19 Å in the crystal) and site 4 of O's 4 kinds (2 Hf and 2 Zr at a mean 2.19 Å in the crystal)", "method": "Every coupling is calculated by DFT, and not measured, in the plane-wave PAW program VASP 6.6.1 (a patched build), with the tensors as in Szász, Hornos, Marsman and Gali (Phys. Rev. B 88, 075202). Each is under its method's name: the screened hybrid HSE06; DD-PBE0, an unscreened hybrid with a share of 1/ε∞ = 0.205 of exact exchange (with ε∞ from r²SCAN in our DFT code); the meta-GGA r²SCAN; or the GGA PBEsol. With less exact exchange a trapped carrier tends to spread further. The cell has 144 sites, on r²SCAN's lattice from our DFT code, with the Γ point alone, a cutoff of 400 eV and the PAW files C, Hf_sv, O and Zr_sv_GW. The starting structure and the spin came from an earlier search over sites, shapes and spins, in r²SCAN and HSE06 in our DFT code. HSE06 relaxed it at that spin, aiming at forces under 0.05 eV/Å. Each method was then made self-consistent at that one structure and spin, from HSE06's orbitals. The contact term includes VASP's perturbative term for the core's polarisation at C and O, which VASP finds with a GGA's potential in every method. It leaves out the frozen core's polarisation at Hf and Zr. No quadrupole coupling is given for Hf, as the field gradient there depends too much on the PAW file or on spin–orbit coupling. The calculation is scalar-relativistic, with no spin–orbit coupling, and so has no g shift and no orbital term. It has no vibrations either. Nuclear spins, moments and abundances are from EasySpin's table, after Stone (IAEA INDC(NDS)-0658 and 0650).", "lab_check": "Couplings of a host's own d metal, or of a guest like it, with spin in its d shell are hardly checked, and may be as poor as those of other transition metals. For transition-metal guests' own nuclei, the method missed its check against 28 measured couplings: HSE06's median error in a coupling's size was 39%, with 8 within 30%. DD-PBE0's was 39%, r²SCAN's 51% and PBEsol's 48%. Even the 16 d³ and d⁵ ions of V to Fe, which have little orbital moment, were all too small in size in HSE06, by 30 to 57%. The 5 d⁷ and d⁸ ions of Co, Ni and Cu, whose orbital term is left out, were all too large, by 15 to 216%. For nuclei other than transition-metal guests' own, the method passed its check against 73 measured couplings of 45 centres: HSE06's median error in a coupling's size was 7%, with 65 within 30%. DD-PBE0's was 7%, r²SCAN's 10% and PBEsol's 19%. HSE06's median error in 16 measured quadrupole couplings' sizes was 8%, and 58 of 71 centres had the point group of their source's model. Signs weren't checked, and many of the measured values were read from abstracts or from others' tables. Another 8 measured centres have no finished calculation.", "known_error": "In tests in HSE06 on a few centres, the largest coupling of the atom with the most spin changed by up to 7% in a cell twice as large (5 centres, in SiC, AlN, Si₃N₄ and HfO₂), by up to 3% with a higher cutoff and finer grids (9 centres), and by under 1% when relaxed further (10). In the first two of those tests, weaker couplings changed by up to 11% and 6%. All of those were at the Γ point. For five more centres in smaller cells of InGaZnO₄, In₂O₃ and ZnO, three of them at a mean-value point, the higher cutoff and finer grids changed none by over 4%. In narrower gaps the spin reaches further, and the errors are larger: for Se⁺ in Si, in PBEsol, 512 sites on a mesh changed the nearest Si's coupling by about 20%, and a weaker one by over a factor of two. Each PAW file was tested on a few small radicals or free ions, against all-electron X2C in PySCF in the same functional, with the coupling's operator by our own code. Each isotope below has VASP's error in a for the worst test with s-like spin, and for the worst with pure p or d spin, whose a comes from polarisation alone, where there was such a test. Those errors are percentages of the all-electron HSE06 value, and a positive one lies on the side away from zero. With p or d spin, much of r²SCAN's and PBEsol's difference from HSE06 in a is this error in the core's treatment, so b and the atoms' spins compare the functionals more fairly. The field gradients weren't tested in that way. Quadrupole couplings of B, Zn, Ga, Ge and In may be somewhat off. Searching 61 defects again, with three times the random moves, found a lower state at 7 of their 183 stable charges (4%).", "definitions": "Couplings are for H = S·A·I, with the state's whole spin S, and include the sign of the isotope's magnetic moment. The isotropic part a is the contact term. The axial part b is half of the dipolar principal value of largest size, so an axial tensor has a + 2b along its axis and a − b across it. At g = 2, 28.0 MHz splits a line by 1 mT. Vzz is the electric field gradient's principal value of largest size, and η is |Vxx − Vyy|/|Vzz|. In the methods other than HSE06, b and Vzz are from the principal values whose axes lie nearest to HSE06's. An atom's spin is the net spin, in electrons, of all the space that is nearer to it than to any other atom, so a vacancy's is shared among its neighbours. The parts by angular momentum are those within its PAW sphere, which misses much of a diffuse orbital and can take in some of a neighbour's. Places are in Å from the defect's middle. They and the axes are in the Cartesian frame of the primitive cell below. A small v is a vacancy.", "notes": ["In the search this charge was never the lowest, at any Fermi level in the gap, so it would be seen only out of equilibrium, as after light or irradiation.", "Spin lies in the d shell of Hf. Except in high-spin d⁵ and octahedral d³, the missing orbital term can change its couplings by up to a factor of three, or even their sign.", "A small a of Zr is rough, and wasn't used in finding the point group. The couplings were calculated with VASP's fine grid doubled. "], "structure_in_HSE06": {"in_words": "One C lies 0.59 Å from a 4-fold site of O, with 1 C at 1.46 Å, 2 Zr at 2.19 to 2.21 Å, 2 Hf at 2.33 to 2.56 Å and 3 O at 2.65 to 2.79 Å. One C lies 0.52 Å from a 4-fold site of O, with 1 C at 1.46 Å, 2 Zr at 2.16 to 2.17 Å, 2 Hf at 2.33 to 2.48 Å and 2 O at 2.75 to 2.77 Å. Those two atoms are 1.46 Å apart.", "atoms_as_element_x_y_z_spin": ["C 0.07 0.04 -0.73 0.40", "C -0.07 -0.04 0.73 0.21", "Zr -1.74 1.08 -0.07 -0.01", "Zr 1.34 -1.56 0.13 0.01", "Hf 1.40 0.92 -2.43 0.08", "Hf -1.19 -1.31 2.33 0.05", "Hf 1.44 0.97 2.41 0.06", "Hf -1.18 -1.43 -2.42 0.06", "O -0.63 -2.52 -0.78 0.02", "O 0.53 -2.45 1.88 0.01", "O 1.99 2.02 -0.73 0.02", "O 2.61 -0.39 1.28 0.00", "O 2.77 -0.38 -1.29 0.01", "O -2.68 -0.41 -1.33 0.01", "O -2.89 -0.36 1.23 0.01", "O -0.76 2.80 -0.71 0.00", "O 0.02 -0.01 3.61 0.00", "O -0.18 -0.05 -3.66 0.00"]}, "spin_on_all_atoms_by_element": {"HSE06": {"C": 0.61, "Hf": 0.24, "O": 0.13, "Zr": 0.01}, "DD-PBE0": {"C": 0.6, "Hf": 0.24, "O": 0.14, "Zr": 0.02}, "r²SCAN": {"C": 0.6, "Hf": 0.25, "O": 0.14, "Zr": 0.02}, "PBEsol": {"C": 0.55, "Hf": 0.25, "O": 0.16, "Zr": 0.04}}, "isotopes": {"¹³C": {"I": "1/2", "γ/2π_MHz/T": 10.708, "natural_abundance_percent": 1.07, "tests_on_radicals": {"with s-like spin": {"all_electron_a_in_HSE06_MHz": 288, "VASP's_error_percent": {"HSE06": 1, "r²SCAN": 9, "PBEsol": 5}}, "with pure p spin": {"all_electron_a_in_HSE06_MHz": 83.2, "VASP's_error_percent": {"HSE06": 5, "r²SCAN": 40, "PBEsol": 19}}, "VASP's_error_in_b_in_HSE06_percent": 3}}, "¹⁷⁷Hf": {"I": "7/2", "γ/2π_MHz/T": 1.728, "Q_barn": 3.37, "natural_abundance_percent": 18.6, "tests_on_radicals": {"with pure d spin": "none", "with s-like spin": {"all_electron_a_in_HSE06_MHz": 511, "VASP's_error_percent": {"HSE06": 10, "r²SCAN": 10, "PBEsol": 12}}, "VASP's_error_in_b_in_HSE06_percent": -7}}, "⁹¹Zr": {"I": "5/2", "γ/2π_MHz/T": -3.975, "Q_barn": -0.176, "natural_abundance_percent": 11.22, "tests_on_radicals": {"with pure d spin": {"all_electron_a_in_HSE06_MHz": 241, "VASP's_error_percent": {"HSE06": 16, "r²SCAN": 58}}, "with s-like spin": {"all_electron_a_in_HSE06_MHz": -255, "VASP's_error_percent": {"HSE06": -12, "r²SCAN": -9, "PBEsol": -10}}, "VASP's_error_in_b_in_HSE06_percent": 0}}, "¹⁷O": {"I": "5/2", "γ/2π_MHz/T": -5.774, "Q_barn": -0.0256, "natural_abundance_percent": 0.038, "tests_on_radicals": {"with s-like spin": {"all_electron_a_in_HSE06_MHz": -275, "VASP's_error_percent": {"HSE06": 3, "r²SCAN": 15, "PBEsol": 6}}, "with pure p spin": {"all_electron_a_in_HSE06_MHz": -58.8, "VASP's_error_percent": {"HSE06": 5, "r²SCAN": 69, "PBEsol": 19}}, "VASP's_error_in_b_in_HSE06_percent": 2}}}, "about_the_shells": "No symmetry was imposed on the runs. The approximate point group has those of the crystal's operations that keep the nearby atoms within 0.07 Å (0.2 Å in a flexible network, if its bonds match), and the main spins and their couplings within 15%, in HSE06 or on a mesh if one was run. Spins and tensors are averaged over it, since the supercell and its k-point often have less symmetry than the defect. Where they split like nuclei by more than that, the group found is too low. A shell is the nuclei of one element that lie about as far from the defect's middle and whose principal values match within about 5% of the largest, by symmetry or by chance. Its values are their mean, and its place, neighbours and axis are those of one of them. Only the defect's own atoms, those with the most spin and the most strongly coupled are given, and none that lies nearly as close to the defect's image in the next cell. The values are for one frozen structure, whose spin can be gathered on fewer atoms than ESR finds. A real centre that hops or tunnels between like distortions shows their average, and one on another of the host's sites may differ.", "approximate_point_group": "C1", "shells": [{"nucleus": "¹³C", "count": 1, "role": "the defect's own and the one with the most spin in HSE06", "place_Å": "0.07 0.04 -0.73", "neighbours": "1 C at 1.46 Å, 2 Zr at 2.19 to 2.21 Å and 2 Hf at 2.33 to 2.56 Å", "spin_on_each_atom": {"HSE06": 0.401, "DD-PBE0": 0.395, "r²SCAN": 0.4, "PBEsol": 0.355}, "spin_in_its_sphere_in_HSE06": {"s": 0.01, "p": 0.194}, "isotropic_a_MHz": {"HSE06": 26.6, "DD-PBE0": 24.6, "r²SCAN": 54.2, "PBEsol": 21.2}, "core's_part_of_a_in_HSE06_MHz": -41.2, "axial_b_MHz": {"HSE06": 36.3, "DD-PBE0": 35.8, "r²SCAN": 37.6, "PBEsol": 31.4}, "principal_values_in_HSE06_MHz": [99.1, -9.93, -9.48], "axis_of_b_in_HSE06": "0.69 0.72 0.02"}, {"nucleus": "¹³C", "count": 1, "role": "the defect's own", "place_Å": "-0.07 -0.04 0.73", "from_the_nearest_atom_with_the_most_spin_Å": 1.46, "neighbours": "1 C at 1.46 Å, 2 Zr at 2.16 to 2.17 Å and 2 Hf at 2.33 to 2.48 Å", "spin_on_each_atom": {"HSE06": 0.206, "DD-PBE0": 0.206, "r²SCAN": 0.196, "PBEsol": 0.199}, "spin_in_its_sphere_in_HSE06": {"s": 0.003, "p": 0.086}, "isotropic_a_MHz": {"HSE06": -2.14, "DD-PBE0": -2.4, "r²SCAN": 9.98, "PBEsol": -0.21}, "core's_part_of_a_in_HSE06_MHz": -18.6, "axial_b_MHz": {"HSE06": 17.3, "DD-PBE0": 17.2, "r²SCAN": 16.7, "PBEsol": 16.1}, "principal_values_in_HSE06_MHz": [32.4, -20.5, -18.4], "axis_of_b_in_HSE06": "0.65 0.74 0.18"}, {"nucleus": "¹⁷⁷Hf", "count": 2, "place_Å": "1.44 0.97 2.41", "from_the_nearest_atom_with_the_most_spin_Å": 3.55, "neighbours": "6 O at 2.04 to 2.28 Å and 1 C at 2.48 Å", "spin_on_each_atom": {"HSE06": 0.066, "DD-PBE0": 0.066, "r²SCAN": 0.066, "PBEsol": 0.066}, "spin_in_its_sphere_in_HSE06": {"s": 0.002, "p": 0.003, "d": 0.051}, "isotropic_a_MHz": {"HSE06": 79.0, "DD-PBE0": 78.4, "r²SCAN": 73.5, "PBEsol": 71.9}, "axial_b_MHz": {"HSE06": 5.51, "DD-PBE0": 5.55, "r²SCAN": 5.03, "PBEsol": 5.37}, "principal_values_in_HSE06_MHz": [90.0, 74.6, 72.4], "axis_of_b_in_HSE06": "0.57 0.32 0.76"}, {"nucleus": "¹⁷⁷Hf", "count": 1, "place_Å": "-1.19 -1.31 2.33", "from_the_nearest_atom_with_the_most_spin_Å": 3.57, "neighbours": "6 O at 2.05 to 2.26 Å and 1 C at 2.33 Å", "spin_on_each_atom": {"HSE06": 0.051, "DD-PBE0": 0.051, "r²SCAN": 0.052, "PBEsol": 0.051}, "spin_in_its_sphere_in_HSE06": {"s": 0.002, "p": 0.002, "d": 0.039}, "isotropic_a_MHz": {"HSE06": 70.4, "DD-PBE0": 70.3, "r²SCAN": 67.2, "PBEsol": 66.7}, "axial_b_MHz": {"HSE06": 3.94, "DD-PBE0": 4.0, "r²SCAN": 3.61, "PBEsol": 4.01}, "principal_values_in_HSE06_MHz": [78.3, 67.8, 65.1], "axis_of_b_in_HSE06": "-0.27 -0.27 0.92"}, {"nucleus": "¹⁷⁷Hf", "count": 1, "place_Å": "-1.18 -1.43 -2.42", "from_the_nearest_atom_with_the_most_spin_Å": 2.56, "neighbours": "6 O at 2.04 to 2.42 Å and 1 C at 2.56 Å", "spin_on_each_atom": {"HSE06": 0.056, "DD-PBE0": 0.056, "r²SCAN": 0.055, "PBEsol": 0.054}, "spin_in_its_sphere_in_HSE06": {"s": 0.001, "p": 0.004, "d": 0.039}, "isotropic_a_MHz": {"HSE06": 48.1, "DD-PBE0": 47.3, "r²SCAN": 44.5, "PBEsol": 41.1}, "axial_b_MHz": {"HSE06": 6.04, "DD-PBE0": 6.03, "r²SCAN": 5.67, "PBEsol": 5.57}, "principal_values_in_HSE06_MHz": [60.2, 43.1, 41.1], "axis_of_b_in_HSE06": "0.51 0.68 0.52"}, {"nucleus": "⁹¹Zr", "count": 1, "place_Å": "1.34 -1.56 0.13", "from_the_nearest_atom_with_the_most_spin_Å": 2.21, "neighbours": "6 O at 2.04 to 2.76 Å and 2 C at 2.17 to 2.21 Å", "spin_on_each_atom": {"HSE06": 0.013, "DD-PBE0": 0.013, "r²SCAN": 0.011, "PBEsol": 0.018}, "spin_in_its_sphere_in_HSE06": {"d": 0.007}, "isotropic_a_MHz": {"HSE06": 10.1, "DD-PBE0": 10.1, "r²SCAN": 11.3, "PBEsol": 9.12}, "axial_b_MHz": {"HSE06": 1.03, "DD-PBE0": 1.03, "r²SCAN": 1.02, "PBEsol": 1.04}, "principal_values_in_HSE06_MHz": [12.2, 9.6, 8.61], "axis_of_b_in_HSE06": "0.00 0.99 0.15", "quadrupole_coupling_eQVzz/h_MHz": {"HSE06": 73.8, "DD-PBE0": 73.7, "r²SCAN": 73.1, "PBEsol": 72.4}, "η_in_HSE06": 0.17}, {"nucleus": "¹⁷O", "count": 1, "place_Å": "-2.68 -0.41 -1.33", "from_the_nearest_atom_with_the_most_spin_Å": 2.85, "neighbours": "2 Hf at 2.12 to 2.23 Å and 2 Zr at 2.17 to 2.24 Å", "spin_on_each_atom": {"HSE06": 0.011, "DD-PBE0": 0.011, "r²SCAN": 0.011, "PBEsol": 0.012}, "spin_in_its_sphere_in_HSE06": {"s": 0.001, "p": 0.006}, "isotropic_a_MHz": {"HSE06": -6.06, "DD-PBE0": -5.96, "r²SCAN": -6.61, "PBEsol": -5.31}, "core's_part_of_a_in_HSE06_MHz": 0.98, "axial_b_MHz": {"HSE06": -1.57, "DD-PBE0": -1.57, "r²SCAN": -1.69, "PBEsol": -1.54}, "principal_values_in_HSE06_MHz": [-9.21, -4.55, -4.42], "axis_of_b_in_HSE06": "0.85 0.22 0.48", "quadrupole_coupling_eQVzz/h_MHz": {"HSE06": -1.32, "DD-PBE0": -1.32, "r²SCAN": -1.32, "PBEsol": -1.28}, "η_in_HSE06": 0.72}, {"nucleus": "¹⁷O", "count": 1, "place_Å": "-2.11 -3.05 -3.28", "from_the_nearest_atom_with_the_most_spin_Å": 4.56, "neighbours": "2 Hf at 2.06 to 2.13 Å and 1 Zr at 2.16 Å", "spin_on_each_atom": {"HSE06": 0.008, "DD-PBE0": 0.008, "r²SCAN": 0.008, "PBEsol": 0.009}, "spin_in_its_sphere_in_HSE06": {"s": 0.001, "p": 0.005}, "isotropic_a_MHz": {"HSE06": -6.53, "DD-PBE0": -6.46, "r²SCAN": -6.96, "PBEsol": -6.09}, "core's_part_of_a_in_HSE06_MHz": 0.85, "axial_b_MHz": {"HSE06": -1.2, "DD-PBE0": -1.22, "r²SCAN": -1.3, "PBEsol": -1.27}, "principal_values_in_HSE06_MHz": [-8.94, -5.37, -5.29], "axis_of_b_in_HSE06": "0.32 0.94 0.08", "quadrupole_coupling_eQVzz/h_MHz": {"HSE06": 1.81, "DD-PBE0": 1.76, "r²SCAN": 1.67, "PBEsol": 1.54}, "η_in_HSE06": 0.39}], "agreement_between_methods": {"about": "Each is against HSE06. The overlap is 1 − Σ|s − s′|/Σ(|s| + |s′|) over all atoms, and is 1 where their spins are the same. The counts and the mean are over the shells above that have a principal value of 5 MHz or more in HSE06, and the mean is of the changes' sizes, in the principal value whose axis lies nearest to that of HSE06's largest. DD-PBE0 has nearly HSE06's share of exact exchange in this host, so their agreement is little test.", "DD-PBE0": {"overlap_of_the_atoms'_spins": 0.99, "shells_with_the_same_sign_of_a": "8 of 8", "same_strongest_shell": true, "mean_change_in_the_largest_principal_value_percent": 1}, "r²SCAN": {"overlap_of_the_atoms'_spins": 0.99, "shells_with_the_same_sign_of_a": "7 of 8", "same_strongest_shell": true, "mean_change_in_the_largest_principal_value_percent": 14}, "PBEsol": {"overlap_of_the_atoms'_spins": 0.94, "shells_with_the_same_sign_of_a": "8 of 8", "same_strongest_shell": true, "mean_change_in_the_largest_principal_value_percent": 8}}, "host_crystal": {"space_group": "Pc", "primitive_cell_Å": ["0.0000 5.0511 0.0000", "-0.0077 0.0000 5.0781", "5.2654 0.0000 -0.0080"], "supercell_matrix": [[-2, 1, -1], [1, -2, -1], [-1, -2, 1]], "nearest_image_Å": 12.5}, "run_times": ["a rough start in PBEsol or PBEsol+U, an HSE06 relaxation, and the couplings in HSE06 and then in the three other methods, in VASP (144 atoms): 13,658 s on 16 vCPUs (AMD EPYC)."]}